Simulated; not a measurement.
{"formula": "MgZn3Se4", "space_group": "I-42m", "property": "Raman spectrum", "method": {"name": "harmonic modes at Γ, from force constants, Born charges and Raman tensors by perturbation theory in r²SCAN, with Placzek's formula for a powder's areas at 532 nm and 300 K, off resonance", "program": "The DFT code, with our own scripts for the modes, their symmetries and their areas", "known_error": "In our tests on 40 insulators, half of 110 measured Raman lines were met within 1.4%, and nine in ten within 7%; the line of largest area was the one that is measured strongest in 8 of 10 crystals (whose spectra we took from memory), and no efficiency was set against a measured one."}, "notes": ["Strongest means of largest area. Widths aren't calculated, and a narrow line may stand taller.", "Only a few kinds of bond are examined in naming a mode's motion, so it may also stretch others.", "The remaining notes are on the crystal's structure and ground state.", "The gap in r²SCAN is typically 20 to 30% too narrow, by our tests."], "caution": "Some of these results are doubtful; see the notes after them.", "structure": {"cell": {"a": 5.739, "c": 11.464}, "sites": [["Mg", "2a", 0, 0, 0], ["Zn", "2b", 0, 0, 0.5], ["Zn", "4d", 0, 0.5, 0.25], ["Se", "8i", 0.2422, 0.2422, 0.3718]], "relaxed_in": "r²SCAN", "starting_structure": "a calculated one from the Alexandria database"}, "values": {"lines_allowed_by_symmetry": 14, "strongest_line_cm-1": 98, "strongest_line_percent_of_area": 41, "strongest_line_efficiency_1e-9_per_cm_per_sr": 35, "total_efficiency_1e-9_per_cm_per_sr": 85, "lines": [{"frequency_cm-1": 74, "symmetry": "E", "area_percent_of_strongest": 39, "kinetic_energy_and_motion": "Zn 51%, Se 44%"}, {"frequency_cm-1": 82, "symmetry": "B1", "area_percent_of_strongest": 2, "kinetic_energy_and_motion": "Zn 71%, Se 29%"}, {"frequency_cm-1": 95, "symmetry": "B2", "area_percent_of_strongest": 38, "kinetic_energy_and_motion": "Se 48%, Zn 38%"}, {"frequency_cm-1": 98, "symmetry": "E", "area_percent_of_strongest": 100, "kinetic_energy_and_motion": "Se 50%, Zn 44%"}, {"frequency_cm-1": 173, "symmetry": "A1", "area_percent_of_strongest": 9, "kinetic_energy_and_motion": "Se 100%"}, {"frequency_cm-1": 185, "symmetry": "E", "area_percent_of_strongest": 11, "kinetic_energy_and_motion": "Zn 82%, Se 16%; stretches Zn–Se"}, {"frequency_cm-1": 190, "symmetry": "A1", "area_percent_of_strongest": 9, "kinetic_energy_and_motion": "Se 100%"}, {"frequency_cm-1": 198, "symmetry": "B2", "area_percent_of_strongest": 3, "kinetic_energy_and_motion": "Zn 76%, Se 24%; stretches Zn–Se"}, {"frequency_cm-1": 199, "symmetry": "E", "area_percent_of_strongest": 2, "kinetic_energy_and_motion": "Se 51%, Zn 49%; stretches Zn–Se"}, {"frequency_cm-1": 206, "symmetry": "E", "area_percent_of_strongest": "<1", "kinetic_energy_and_motion": "Se 63%, Zn 37%; stretches Zn–Se"}, {"frequency_cm-1": 211, "symmetry": "B1", "area_percent_of_strongest": 20, "kinetic_energy_and_motion": "Se 71%, Zn 29%; stretches Zn–Se"}, {"frequency_cm-1": 213, "symmetry": "B2", "area_percent_of_strongest": 1, "kinetic_energy_and_motion": "Se 51%, Zn 48%; stretches Zn–Se"}, {"frequency_cm-1": 288, "symmetry": "E", "area_percent_of_strongest": 8, "kinetic_energy_and_motion": "Mg 82%, Se 18%; stretches Mg–Se"}, {"frequency_cm-1": 295, "symmetry": "B2", "area_percent_of_strongest": 2, "kinetic_energy_and_motion": "Mg 79%, Se 19%; stretches Mg–Se"}], "optical_modes_by_where_symmetry_allows_them": {"Raman": "2A1 + 2B1", "Raman and infrared": "4B2 + 6E", "neither Raman nor infrared": "A2"}, "mean_electronic_permittivity": 5.76}, "ground_state": {"method": "r²SCAN", "program": "dft", "energy_above_hull_meV_per_atom": 11, "magnetic_order": "none"}, "notes_on_the_results": {"notes": ["For the three strongest lines, the sites with at least 15% of the kinetic energy are: Se (50%) and Zn2 (34%) in the E line at 98 cm⁻¹; Se (44%), Zn2 (30%) and Zn1 (21%) in the E line at 74 cm⁻¹; Se (48%) and Zn1 (37%) in the B2 line at 95 cm⁻¹. An element's sites are numbered in the structure's order.", "With a least direct gap of only 2.18 eV in r²SCAN, the Raman strengths are rough, and in our test a gap of 1.2 eV gave ZnO the wrong strongest line. They grow fast as a gap narrows, so any error in the gap shows in them, and a laser of 2.33 eV that is near the real gap, or above it, gives other strengths, by resonance.", "Polar modes are given at their transverse frequencies, with only the Raman area that is scattered within about 15 cm⁻¹ of those. Their longitudinal and oblique waves scatter at other frequencies, up to 315 cm⁻¹, and are left out of the lines, the total and the shares.", "A separate calculation of its harmonic spectrum, by frozen waves, found no imaginary mode at its own wavevectors."]}, "run_times": {"this_property": ["r²SCAN DFPT Γ-point phonons, permittivity and Born charges with their ground state (8 atoms, 75 k-points, further k-points of its own for the field's response): 2.3 min on 4 vCPUs (Intel Xeon Platinum 8488C).", "r²SCAN DFPT Raman tensors and χ⁽²⁾ with their ground state (8 atoms, 4×4×4 k-mesh, 7×7×7 k-mesh for the density and further k-points of its own for the field's response): 97 s on 16 vCPUs (AMD EPYC).", "Together these used 35 vCPU-minutes."]}}